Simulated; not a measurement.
{"formula": "AgAlTeS", "space_group": "I2_12_12_1", "property": "second-order optical susceptibility", "method": {"name": "r²SCAN perturbation theory to third order, for the electrons at low frequency with the ions held, on the structure from r²SCAN+rVV10", "program": "The DFT code, with our own scripts for the figures over directions", "known_error": "In our tests on CdTe, ZnGeP₂, GaAs and ZnO, whose gaps in r²SCAN are under 1.5 eV, the largest entries were 1.2, 1.2, 1.35 and 3.2 times those measured with infrared light (ZnO's by Zu et al., arXiv:2304.14532), and a smaller entry was far rougher."}, "notes": ["The response has local fields but no excitons, and keeps r²SCAN's own gap, which is about 1.5 eV on its k-mesh, though a mesh can miss the band edges.", "d is half of χ⁽²⁾, in Voigt's notation with x, y and z along a, b and c. Symmetry, and Kleinman's at low frequency, gives the entries that aren't listed, and all change sign in the inverted crystal.", "A powder's d is Kurtz and Perry's root mean square over orientations, which ignores phase matching. The largest d is a size, without its sign.", "Miller's ratio is the powder's d over the cube of the mean linear susceptibility.", "The values leave out spin–orbit coupling.", "The remaining notes are on the crystal's structure and ground state.", "r²SCAN+rVV10 puts Cu's and Ag's filled d levels too high, so such a compound's gap is typically 0.6 to 1.1 eV too narrow, and can close."], "caution": "Some of these results are doubtful; see the notes after them.", "structure": {"cell": {"a": 5.844, "b": 6.264, "c": 11.018}, "sites": [["Ag", "4c", 0, 0.25, 0.0933], ["Al", "4c", 0, 0.25, 0.6125], ["Te", "4a", 0.2596, 0, 0.25], ["S", "4b", 0.25, 0.5547, 0]], "relaxed_in": "r²SCAN+rVV10", "starting_structure": "a calculated one from the Open Quantum Materials Database"}, "values": {"powder_d_pm_per_V": 9.83, "largest_d_with_pump_and_harmonic_polarised_alike_pm_per_V": 13.4, "light_polarised_for_that_d": "at θ = 55° from z and φ = 45° from x", "d_pm_per_V": {"d14": -11.6}, "refractive_indices_for_light_polarised": {"along a": 2.526, "along b": 2.599, "along c": 2.541}, "miller_ratio_pm_per_V": 0.058}, "ground_state": {"method": "r²SCAN+rVV10", "program": "dft", "energy_above_hull_meV_per_atom": 66, "magnetic_order": "none"}, "notes_on_the_results": {"notes": ["A polar vibration, at 12i cm⁻¹, is too near zero to tell whether the crystal would distort."]}, "run_times": {"this_property": ["r²SCAN DFPT Raman tensors and χ⁽²⁾ with their ground state (8 atoms, 4×4×4 k-mesh, 7×7×7 k-mesh for the density and further k-points of its own for the field's response): 3.6 min on 16 vCPUs (AMD EPYC)."]}}